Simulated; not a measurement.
{"film": "amorphous In₂O₃", "gas": "Ar", "method": "Plane-wave PAW DFT in VASP 6.6.1, at Γ, in fixed periodic cells with one neutral molecule or atom of the gas. The learned potential PET-MAD-S 1.6, with D3, proposed the sites and paths, and chose the optimiser's steps. Any structure here was then relaxed on r²SCAN+rVV10's own forces, with a cutoff of 400 eV and VASP's standard PAW datasets for most non-metals. Those settings also gave the vibrations, and leave multiple bonds such as N₂'s about 1% too long. Energies are single points at those structures, with more accurate datasets and a cutoff of 600 eV, in r²SCAN+rVV10, rev-vdW-DF2, PBE0-D3(BJ) and r²SCAN. The last lacks long-range dispersion, and any of them may prefer another site or path than the first's. Spin is assumed to be absent. Energies have no zero-point or thermal term, unless they say so.", "cells": "The film is modelled by 6 periodic cells, with no surface, which were chosen from 8 for a low energy and a wide gap. First the learned potential PET-MAD-S 1.6 quenched them from the melt at a median of about 60 K/ps, with springs to keep hot anions from pairing. r²SCAN, in an earlier build of our DFT code, then aged each by keeping whichever of over 100 local disturbances lowered it, and r²SCAN+rVV10 relaxed it to zero stress. This case tried 5 of them, with their atoms relaxed again in VASP.", "check_against_measurements": "This case has no verdict of its own. r²SCAN+rVV10's medians, with zero-point energy, were compared with measurements by marks that were set beforehand. For He, Ne, H₂, O₂, Ar and N₂ in plain, melt-quenched amorphous SiO₂ they're 0.07 eV from silica glass's heats of solution on average, and five bind too strongly. That passes the mark of 0.1 eV, but is 64% of their mean size, so it shows little more than that they're small. SiO₂ of ordinary density that was built by bond switching does the same.", "known_errors": "These are in r²SCAN+rVV10, with percentages of the values' mean size. A case's cells scatter by 0.12 eV (33%) on average, as a standard deviation, so a median of five is itself rough. In cells of 22 films, nearly all of light elements, eight k-points, relaxing at the final settings, or single points in a second code (our DFT code) each moved the value by at most 0.006 eV (under 2%) on average, as did eight copies of the cell with one molecule, in the learned potential. A harder search from another seed found a site more than 0.05 eV lower in 1 of 30 cells, by 0.38 eV (57% of that one).", "film_alone": {"atoms_in_a_cell": {"In": 42, "O": 63}, "density_g_per_cm3": 7.03, "median_gap_at_Γ_eV": {"r²SCAN+rVV10": 1.13, "rev-vdW-DF2": 0.66, "PBE0-D3(BJ)": 2.84, "r²SCAN": 1.17}}, "definitions": "A cell's energy of solution is that of moving one molecule or atom from the vacuum to the lowest site found in that cell, and is negative where it binds. The gas has to stay whole, with no new covalent bond, though it may bind to a metal's ion, and H₂O, NH₃, HF and H₂ to any cation. The potential relaxed it from dozens of starts in each cell, and r²SCAN+rVV10 from the lowest few of those. A real film also has rare sites that cells so small lack, which could hold the first of a gas more tightly. The gas's vibrations are harmonic, with the film held. One whose force constant is negative or under 0.05 eV/Å² is listed as soft, and is raised to that wherever it's used. The film's strain energy is that of its atoms as they stand, with the gas taken away, minus the relaxed film's. Two of the film's atoms count as bonded up to 0.33 Å beyond their covalent radii's sum, but not a metal to a metal, Si or Ge, nor two cations that only share an edge. A bond is listed as broken or made only if their distance also changes by more than 0.5 Å.", "cells_with_a_value": 5, "median_energy_of_solution_eV": {"r²SCAN+rVV10": 2.33, "rev-vdW-DF2": 2.57, "PBE0-D3(BJ)": 2.38, "r²SCAN": 2.67}, "methods_with_dispersion_agree": {"on_the_sign": true, "spread_eV": 0.24, "as_a_percent_of_r²SCAN+rVV10's": 10}, "r²SCAN+rVV10's_median_with_the_gas's_zero-point_energy_eV": 2.35, "by_cell": {"cell 1": {"energy_above_the_free_gas_eV": {"r²SCAN+rVV10": 2.48, "rev-vdW-DF2": 2.75, "PBE0-D3(BJ)": 2.53, "r²SCAN": 2.82}, "r²SCAN+rVV10": {"zero-point_energy_above_the_free_gas's_eV": 0.04, "gas's_wavenumbers_per_cm": [170, 200, 250], "nearest_contacts_Å": "Ar···In 2.58, Ar···O 2.64, Ar···O 2.67, Ar···O 2.80, Ar···In 2.86, Ar···O 2.86", "gas's_Bader_charge": -0.04, "from_its_centre_to_the_untouched_film's_nearest_atom_Å": 1.29, "film's_largest_move_Å": "O 1.63", "film's_strain_energy_eV": 1.23, "film's_bonds_changed": {"broken": {"In–O": 3}, "made": {"In–O": 3}}, "film's_atoms_within_4_Å_of_that_centre": "In 0.53 -2.52 -0.13; O -1.77 0.94 -1.72; O -1.22 1.30 2.00; O 1.80 1.92 -0.94; In -0.11 2.16 -1.87; O 2.28 -1.37 -1.06; In 0.80 0.96 2.57; O -1.23 -2.38 1.05; O 2.37 -0.01 1.69; O -0.30 -2.17 -2.09; In -2.59 1.75 0.27; In 3.18 0.51 -0.15; In -2.05 -0.83 2.36; O -1.13 3.25 -0.27; In -2.19 -1.10 -2.46; O 0.92 0.80 -3.29; O -3.42 -0.11 0.90; O 1.58 -2.72 1.79; O -0.31 -0.71 3.55; In 1.57 -1.29 -3.09"}}, "cell 2": {"energy_above_the_free_gas_eV": {"r²SCAN+rVV10": 2.49, "rev-vdW-DF2": 2.85, "PBE0-D3(BJ)": 2.43, "r²SCAN": 2.8}, "r²SCAN+rVV10": {"zero-point_energy_above_the_free_gas's_eV": 0.04, "gas's_wavenumbers_per_cm": [130, 200, 250], "nearest_contacts_Å": "Ar···O 2.67, Ar···O 2.69, Ar···O 2.72, Ar···O 2.72, Ar···O 2.73, Ar···In 2.82", "gas's_Bader_charge": -0.04, "from_its_centre_to_the_untouched_film's_nearest_atom_Å": 1.52, "film's_largest_move_Å": "O 1.71", "film's_strain_energy_eV": 1.42, "part_of_that_which_stays_once_the_film_is_relaxed_without_the_gas_eV": 0.25, "film's_bonds_changed": {"broken": {"In–O": 9}, "made": {"In–O": 8}}, "film's_atoms_within_4_Å_of_that_centre": "O 1.92 1.69 -0.76; O 0.55 -2.12 1.56; O -2.33 -1.39 -0.07; O 1.88 -1.31 -1.47; O -1.18 2.42 0.48; In -1.52 -1.53 1.82; In 2.32 1.11 1.22; In -2.63 0.17 -1.30; In -0.15 2.72 -1.28; O -1.22 -0.69 -2.75; O -2.07 0.33 2.66; In 2.48 0.47 -2.38; O 1.13 2.13 2.50; In 0.54 -2.09 -2.84; In 2.16 -2.84 -0.02; O -2.04 1.99 -2.18; O 0.64 1.85 -3.05; O 3.45 -0.47 1.76; In -2.88 2.06 1.65"}}, "cell 3": {"energy_above_the_free_gas_eV": {"r²SCAN+rVV10": 2.33, "rev-vdW-DF2": 2.57, "PBE0-D3(BJ)": 2.38, "r²SCAN": 2.67}, "r²SCAN+rVV10": {"zero-point_energy_above_the_free_gas's_eV": 0.03, "gas's_wavenumbers_per_cm": [100, 150, 190], "nearest_contacts_Å": "Ar···O 2.92, Ar···O 2.93, Ar···O 2.94, Ar···In 2.96, Ar···O 3.00, Ar···In 3.04", "gas's_Bader_charge": -0.04, "from_its_centre_to_the_untouched_film's_nearest_atom_Å": 1.02, "film's_largest_move_Å": "O 2.48", "film's_strain_energy_eV": 2.1, "film's_bonds_changed": {"broken": {"In–O": 3}, "made": {"In–O": 1}}, "film's_atoms_within_4_Å_of_that_centre": "O 0.39 -2.89 -0.15; O -2.70 1.07 -0.39; O 0.34 -1.41 -2.55; In 1.50 2.55 0.05; O -0.46 2.90 0.61; In -2.68 -0.35 1.39; In 1.99 -1.93 -1.27; O 1.60 1.77 1.94; In 2.32 -0.15 2.01; In -1.27 -2.56 -1.40; O -0.41 1.80 -2.69; O -2.86 -1.74 -0.16; O -1.55 -1.89 2.40; O 2.93 -1.67 0.64; O 1.01 -1.48 2.93; In -1.66 2.80 -1.13; In -0.53 2.35 2.66; O 2.22 2.29 -1.80; O -1.99 0.82 2.97; In 0.18 -3.24 1.99; O 3.37 -0.38 -1.74; In 0.56 0.21 -3.83"}}, "cell 4": {"energy_above_the_free_gas_eV": {"r²SCAN+rVV10": 0.72, "rev-vdW-DF2": 0.91, "PBE0-D3(BJ)": 0.81, "r²SCAN": 1.05}, "r²SCAN+rVV10": {"zero-point_energy_above_the_free_gas's_eV": 0.03, "gas's_wavenumbers_per_cm": [100, 160, 230], "nearest_contacts_Å": "Ar···O 2.68, Ar···O 2.78, Ar···O 2.85, Ar···O 2.93, Ar···In 2.97, Ar···In 2.97", "gas's_Bader_charge": -0.03, "from_its_centre_to_the_untouched_film's_nearest_atom_Å": 2.53, "film's_largest_move_Å": "O 0.27", "film's_strain_energy_eV": 0.19, "film's_bonds_changed": "none", "film's_atoms_within_4_Å_of_that_centre": "O -0.93 -2.03 -1.48; O 0.60 1.96 -1.87; O -0.15 2.40 1.53; O 2.54 1.30 0.68; In -1.52 -2.48 0.57; In -1.95 1.38 1.76; O -2.44 -0.78 1.50; O 0.54 -2.82 0.84; O 0.64 -0.11 2.98; In 1.29 2.82 -0.11; O 2.44 -0.73 -1.91; In 3.26 -0.49 0.02; O -2.52 0.77 -2.23; In 1.14 -2.55 -2.06; In 0.91 -2.14 2.74; In 1.44 0.60 -3.25; In 1.98 1.53 2.69; O 2.81 -1.81 1.72; In -1.21 2.44 -2.79; In -1.69 -0.68 -3.50"}}, "cell 5": {"energy_above_the_free_gas_eV": {"r²SCAN+rVV10": 0.81, "rev-vdW-DF2": 1.07, "PBE0-D3(BJ)": 0.88, "r²SCAN": 1.13}, "r²SCAN+rVV10": {"zero-point_energy_above_the_free_gas's_eV": 0.03, "gas's_wavenumbers_per_cm": [110, 170, 200], "nearest_contacts_Å": "Ar···O 2.76, Ar···O 2.78, Ar···O 2.89, Ar···In 2.89, Ar···In 3.03, Ar···In 3.07", "gas's_Bader_charge": -0.04, "from_its_centre_to_the_untouched_film's_nearest_atom_Å": 2.11, "film's_largest_move_Å": "O 0.69", "film's_strain_energy_eV": 0.42, "part_of_that_which_stays_once_the_film_is_relaxed_without_the_gas_eV": 0.08, "film's_bonds_changed": {"broken": {"In–O": 2}, "made": {"In–O": 3}}, "film's_atoms_within_4_Å_of_that_centre": "O 0.93 2.54 -0.56; O 1.07 -2.39 -0.92; O -2.66 -1.00 0.50; In -1.39 -1.23 2.22; In 0.15 1.84 -2.40; In -0.32 2.36 1.95; O -1.82 0.96 -2.32; O -1.72 0.80 2.49; O 3.09 -0.28 -0.54; O 1.48 1.46 2.42; O 0.00 -2.70 1.73; In 2.22 -1.12 -2.19; In 3.01 0.50 1.36; O 0.89 0.02 -3.23; In 2.09 -2.65 0.93; In -0.66 -3.44 -0.28; O -2.18 2.75 0.65; In -3.19 -0.85 -1.52; In -3.52 0.96 1.27; O -2.15 -2.82 -1.72; O 2.91 -1.38 2.29"}}}, "run_times": ["r²SCAN+rVV10 relaxation and vibrations of the free gas, in VASP (1 atoms): 98 s on 16 vCPUs (Intel Xeon).", "single points in r²SCAN+rVV10, then rev-vdW-DF2, then r²SCAN, then PBE0-D3(BJ), in VASP, 16 runs (1 to 106 atoms): 177 to 13,038 s each on 16 vCPUs (AMD EPYC, Intel Xeon).", "r²SCAN+rVV10 relaxation of the film alone, in VASP, 14 runs (105 atoms): 476 to 4,838 s each on 16 vCPUs (AMD EPYC, Intel Xeon).", "the search for sites and paths with the learned potential PET-MAD-S 1.6, 5 runs (106 atoms): 6,146 to 7,944 s each on 16 vCPUs (Intel Xeon).", "r²SCAN+rVV10 relaxation of the gas at a site, in VASP, 15 runs (106 atoms): 451 to 1,462 s each on 16 vCPUs (AMD EPYC, Intel Xeon).", "r²SCAN+rVV10 search for the saddle at a top, in VASP, 32 runs (106 atoms): 887 to 25,202 s each on 16 vCPUs (AMD EPYC, Intel Xeon).", "a search for the saddle at a top, in VASP, with no result as it passed its time limit: 28,804 s on 16 vCPUs (Intel Xeon).", "r²SCAN+rVV10 search for the saddle at a top, in VASP (106 atoms): 14,295 s on 32 vCPUs (AMD EPYC).", "r²SCAN+rVV10 second search for a saddle, with the electrons converged to 1e-7 eV, in VASP, 4 runs (106 atoms): 3,295 to 4,333 s each on 16 vCPUs (AMD EPYC, Intel Xeon).", "r²SCAN+rVV10 relaxations from both sides of the highest top, in VASP, 4 runs (106 atoms): 2,871 to 25,419 s each on 16 vCPUs (AMD EPYC, Intel Xeon).", "single points in r²SCAN+rVV10, in VASP, 10 runs (105 atoms): 696 to 2,696 s each on 16 vCPUs (AMD EPYC, Intel Xeon).", "r²SCAN+rVV10 vibrations of the gas in the held film, in VASP, 10 runs (106 atoms): 1,079 to 2,512 s each on 16 vCPUs (AMD EPYC, Intel Xeon).", "relaxations from both sides of a top, in VASP, with no result as it passed its time limit: 28,804 s on 16 vCPUs (AMD EPYC).", "r²SCAN+rVV10 relaxations from both sides of the highest top, in VASP (106 atoms): 7,217 s on 32 vCPUs (Intel Xeon)."]}